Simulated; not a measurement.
{"formula": "Rb4PbBr6", "space_group": "R-3c", "property": "large polarons", "method": {"name": "r²SCAN+rVV10, by Fröhlich's model and Feynman's solution of it, from the band masses, the Born charges and the vibrations at Γ, with the response to a field in r²SCAN", "program": "dft", "known_error": "In our tests on six simple semiconductors and halides, the electrons' coupling lay within 20% of the value that follows from measurements in five (listed by Devreese, arXiv:cond-mat/0004497) and was half of it in CuCl (whose measured phonon we took from memory), and holes, edges of d or f bands and compounds of Pb, Bi or Po weren't tested."}, "notes": ["Spin–orbit coupling is left out. Where an edge is made of the levels of Pb or Br, other than s levels, it can change that carrier's mass severalfold, and the other values change with the mass.", "Masses are in electron masses, at the polar phonons' energy from each band edge, and α is the Fröhlich coupling. The model leaves out short-range forces, which can trap a carrier whatever its α.", "Here k is in the reciprocal vectors of the cell that is given.", "The remaining notes are on the crystal's structure and ground state.", "Without spin–orbit coupling, the gap in r²SCAN+rVV10 of a halide of Tl or Pb is typically about 10% too narrow.", "With spin–orbit coupling a gap in r²SCAN+rVV10 is usually too narrow, so it needn't be nearer the real one than the gap without."], "values": {"electron_frohlich_coupling": 7.02, "electron_polaron_binding_meV": null, "electron_polaron_mass_m_e": null, "hole_frohlich_coupling": 8.48, "hole_polaron_binding_meV": null, "hole_polaron_mass_m_e": null, "mean_longitudinal_polar_phonon_meV": 16}, "structure": {"cell": {"a": 13.19, "c": 16.374}, "sites": [["Rb", "6a", 0, 0, 0.25], ["Rb", "18e", 0.3823, 0, 0.25], ["Pb", "6b", 0, 0, 0], ["Br", "36f", 0.0338, 0.2004, 0.3931]], "relaxed_in": "r²SCAN+rVV10", "starting_structure": "a measured one from the Crystallography Open Database"}, "ground_state": {"method": "r²SCAN+rVV10", "program": "dft", "energy_above_hull_meV_per_atom": 0, "magnetic_order": "none"}, "notes_on_the_results": {"notes": ["ε∞ is 2.99 and ε₀ is 7.19, and 1/ε∞ − 1/ε₀, as a mean over directions, is 0.195. The longitudinal polar modes that screen most lie between 14 and 18 meV.", "Electrons, at Γ: the conductivity mass is 1.5, and α uses ⟨√m⟩² = 1.5. Summed over the polar modes, α is 7.02, and with a mean phonon of 16 meV the length √(ħ/2mω) is 12.3 Å. The polaron is bound by 133 meV, and its mass is 23. The polaron's binding and mass count as no value, since so strongly coupled a carrier may well trap itself and hop, which a large polaron's model doesn't describe. Another valley at a point near k = (0.02, 0.81, 0.23), 0.07 eV further from the gap, is left out.", "Holes, at the zone-boundary point k = (0, 0, 1.5): the conductivity mass is 2.2, and α uses ⟨√m⟩² = 2.2, over 2 bands. Summed over the polar modes, α is 8.48, and with a mean phonon of 16 meV the length √(ħ/2mω) is 10.2 Å. The polaron is bound by 172 meV, and its mass is 100. The bands' mixing, which is left out, would make the polaron heavier. The polaron's binding and mass count as no value, since so strongly coupled a carrier may well trap itself and hop, which a large polaron's model doesn't describe. Another valley at Γ, 0.08 eV further from the gap, is left out."]}, "run_times": {"this_property": ["r²SCAN+rVV10 finite-difference Γ-point phonons with their ground state (22 atoms, 3×3×3 k-mesh): 93 s on 16 vCPUs (AMD EPYC).", "r²SCAN DFPT permittivity and Born charges with their ground state (22 atoms, 3×3×3 k-mesh, further k-points of its own for the field's response): 18 s on 16 vCPUs (AMD EPYC).", "r²SCAN+rVV10 single point with band energies, 7 runs (22 atoms, 3×3×3 k-mesh): from 6 s (bands at 3 k-points) to 20 s (bands at 56 k-points) on 16 vCPUs (AMD EPYC), summing to 94 s.", "Together these used 55 vCPU-minutes."]}}